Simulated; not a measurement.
{"formula": "Ba2GaSi", "space_group": "Amm2", "property": "plasma frequency and Fermi velocity", "method": {"name": "r²SCAN", "program": "The DFT code and BoltzTraP2 26.3.1", "known_error": "In our tests on 28 metals, its plasma frequencies missed the measured ones by 13% in the median and were mostly too high, most of all in the magnets Fe and FeSn, at 1.7 and 2.6 times the measured."}, "notes": ["BoltzTraP2 interpolated the bands from 660 irreducible k-points. The sums over the Fermi surface are at 300 K, without spin–orbit coupling. The plasma frequency is Drude's, unscreened. All electrons are taken to have one mean free path λ, which isn't calculated. Correlations that make electrons heavier are left out.", "These are the figures of the magnetic order that is given, and can change much with that order."], "caution": "The crystal's structure or ground state is in some doubt; see the notes after the results.", "values": {"plasma_frequency_eV": 1.94, "rms_fermi_velocity_1e5_m_per_s": 3.12, "resistivity_times_mean_free_path_1e-16_ohm_m2": 45.4, "lowest_plasma_frequency_eV": 0.97, "highest_plasma_frequency_eV": 2.44, "resistivity_times_mean_free_path_along_best_axis_1e-16_ohm_m2": 31.0, "resistivity_times_mean_free_path_along_worst_axis_1e-16_ohm_m2": 114, "spin_polarisation_of_current_percent": 8}, "structure": {"cell": {"a": 4.296, "b": 4.998, "c": 12.56}, "sites": [["Ba", "2a", 0, 0, 0], ["Ba", "2b", 0.5, 0, 0.2791], ["Ga", "2a", 0, 0, 0.6961], ["Si", "2b", 0.5, 0, 0.5808]], "relaxed_in": "r²SCAN", "starting_structure": "a calculated one from the Open Quantum Materials Database"}, "ground_state": {"method": "r²SCAN", "program": "dft", "energy_above_hull_meV_per_atom": 21, "magnetic_order": "ferromagnetic", "kind_of_order_is_decided_in_this_method": false}, "notes_on_the_results": {"notes": ["The plasma frequency is 2.44 eV along a, 2.09 along b and 0.97 along c, with a root mean square of 1.94.", "The resistivity times λ is 31.0 × 10⁻¹⁶ Ω m² along a, 40.0 along b and 114 along c, with a harmonic mean of 45.4.", "The mean plasma frequency is 1.43 eV for the majority spin and 1.31 eV for the minority spin, which add in squares. In these sums the two spins have 0.19 and 0.31 states per eV and atom, with root-mean-square velocities of 3.73 and 2.68 × 10⁵ m/s. With one relaxation time, the current's spin polarisation is 8%, in favour of the majority spin.", "The remaining notes are on the crystal's structure and ground state.", "The magnetic order is undecided, since a rougher run with opposed spins, which are slight within the atomic spheres, ended near or below parallel spins and wasn't followed up. DFT often gives a metal weak moments that the real one lacks, so this one's may not be real."]}, "run_times": {"this_property": ["r²SCAN single point with band energies, 5 runs (4 atoms, 1,600 k-points, spin-polarised): from 27 s (bands at 257 k-points) to 40 s (bands at 100 k-points) on 16 vCPUs, summing to 2.6 min.", "BoltzTraP2, band interpolation and Boltzmann transport, 3 runs (4 atoms, 6 bands): from 3 s (257 irreducible k-points) to 5 s (660 irreducible k-points) on 4 vCPUs (AMD EPYC), summing to 12 s.", "Together these used 42 vCPU-minutes."]}}